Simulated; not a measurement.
{"material": "amorphous SiO₂/largely crystalline HfO₂ with an oxide layer of 50% La and 50% Lu", "family": "dipole layers between amorphous silica and largely crystalline hafnia", "design": {"dopant": "La", "codopant": "Lu", "share": 50}, "added_cations_1e14_per_cm2": {"La": 3.63, "Lu": 3.63}, "method": "Learned potentials made this structure. NEP89 quenched the two films, and PET-MAD relaxed them, and then, with every mass set to 25 u, melted the middle of the stack at 5000 K, held it at 3200 K for 4.5 ps, cooled it to 1400 K in 9 ps and then to 100 K, and relaxed it. r²SCAN at 500 eV (PAW, Γ point, dipole correction) then relaxed it for up to 12 steps, towards 0.12 eV/Å. Atoms tagged 0 stayed where the potentials put them, and those tagged 2 moved as one body. The undoped stacks' and crystalline oxides' values were calculated beforehand in the DFT code, with the same PAW files. A threshold shift is the vacuum step of a blank, which is the same stack with a layer of HfO₂, less this stack's.", "check_against_measurements": "This method missed its check: for six elements, differences between mean shifts were 0.32 V off, where 0.25 was allowed and predicting no change gives 0.44. That supports a large change's direction, and not its size. The other quantities are unchecked. No measured shift was compared for Lu.", "limits": "There is no silicon channel, gate metal or fixed charge, and the layer was put at the interface by hand. The potentials have no explicit long-range electrostatics. PET-MAD's energies favour large dipoles more than r²SCAN's do, so it probably exaggerates differences between layers. The slab's free faces can set its gap. The melt's height is fixed by an assumed volume for each oxide, which the added thickness mostly repeats.", "note": "This is one small glass. Its step scatters from glass to glass by 0.6 to 1.2 V, depending on the layer, so only the mean of many is a prediction. A state's shares are as the DFT code divides it among the atoms, and another division would give other shares.", "zero_of_the_shifts": "The blank only adds HfO₂ to HfO₂, which should shift nothing, yet its vacuum step lies 0.26 ± 0.05 V from that of the stack with no layer, for an unknown cause. So the zero of these shifts is unsure by about that much, and those from the blank were mostly more negative than the measured ones.", "threshold_shift_of_all_cells_V": {"mean": -0.413, "standard_error": 0.068, "cells": 128, "mean_from_the_stack_with_no_layer": -0.148}, "r2SCAN": {"vacuum_step_hafnia_less_silica_eV": -1.48, "slab_gap_eV": 3.961, "highest_filled_state_shares": {"O": 0.94, "Si": 0.01, "Hf": 0.03, "Lu": 0.02, "La": 0.0}, "lowest_empty_state_shares": {"O": 0.1, "Si": 0.01, "Hf": 0.0, "Lu": 0.0, "La": 0.89}, "threshold_shift_V": 0.464, "largest_force_left_eV_per_angstrom": 0.063, "dopants": {"La": {"effective_coordination_number": 5.17, "oxygen_bond_angstrom": 2.44, "share_of_its_oxygens_on_Si": 0.52, "share_of_its_oxygens_on_Hf": 0.52}, "Lu": {"effective_coordination_number": 5.08, "oxygen_bond_angstrom": 2.193, "share_of_its_oxygens_on_Si": 0.84, "share_of_its_oxygens_on_Hf": 0.37}}, "Si_O_Si_bridges": 36, "oxygens_on_one_Si": 24, "O_O_bonds": 0}, "structure_from_the_learned_potentials": {"cell_angstrom": [10.5, 10.5, 30.0], "elements": "O Si O O O Si Si Si Si O O Si O O O O Si O O O O O O Si O Si O O O O O Si O O O O Si O O Si O O Si O Si Si O O O Si Si Si Si O Si Si O Si O O O Si Si O O O O O O O O O O Hf O O O Hf Hf Hf O O O Hf O O O O Hf Hf Hf Hf O Hf Hf O O O O O Hf Hf O O O Hf Hf Hf O O O O O O O Hf O O O O O O O Hf O O Hf Hf Hf O O Hf O O O O Hf O O O O O O Hf O O Lu O O O Lu Lu O O La O La La La O Lu O O O", "tags": "10011101111111000001100011010111011110101011100001010001110100000111000122221112212121111111212211222121222122221112111221121212211122112211221211111111111111111111", "positions_angstrom": [[6.72, 6.389, 14.753], [4.524, 10.298, 6.159], [1.972, 4.996, 6.705], [3.206, 10.484, 10.107], [1.89, 6.322, 12.547], [4.731, 2.184, 15.568], [3.104, 3.962, 7.275], [8.006, 6.265, 11.297], [5.578, 8.14, 11.215], [3.77, 2.492, 10.42], [6.801, 7.153, 10.761], [8.34, 10.433, 13.582], [1.506, 3.997, 10.472], [3.803, 4.854, 11.413], [4.598, 0.019, 7.797], [3.506, 0.895, 5.496], [0.924, 6.164, 7.17], [7.426, 4.479, 6.552], [9.435, 8.549, 8.869], [0.74, 8.362, 10.795], [4.017, 0.698, 12.571], [1.912, 10.171, 7.1], [0.801, 6.593, 8.739], [9.848, 1.529, 6.503], [6.059, 8.808, 12.56], [1.172, 7.36, 15.551], [3.828, 8.836, 5.935], [7.561, 0.671, 12.34], [4.62, 3.964, 6.608], [5.017, 5.834, 16.348], [4.81, 8.28, 15.115], [10.415, 7.554, 9.721], [3.237, 8.404, 8.453], [6.05, 1.895, 14.653], [9.419, 6.466, 10.522], [1.801, 1.645, 11.919], [3.187, 1.174, 11.201], [7.57, 10.186, 7.752], [7.409, 9.58, 14.62], [2.565, 8.672, 6.979], [9.202, 2.571, 11.811], [9.697, 3.078, 6.91], [10.198, 1.886, 15.146], [4.13, 7.425, 11.479], [3.485, 6.174, 12.304], [2.15, 1.126, 6.378], [9.974, 0.565, 7.816], [9.91, 5.659, 6.786], [6.497, 2.114, 7.139], [3.094, 3.972, 10.236], [7.138, 0.727, 6.568], [8.291, 1.464, 11.07], [8.919, 4.444, 7.258], [8.658, 4.427, 8.876], [4.135, 9.626, 9.082], [7.351, 3.899, 9.722], [5.402, 9.098, 9.917], [5.1, 6.742, 14.928], [6.092, 4.233, 8.754], [9.378, 9.245, 13.198], [2.488, 2.455, 7.274], [8.942, 10.105, 8.634], [6.124, 3.7, 7.211], [1.508, 7.546, 6.496], [8.492, 1.073, 5.724], [1.886, 8.583, 14.718], [8.835, 0.282, 10.115], [7.471, 4.714, 11.132], [3.309, 4.565, 8.74], [6.03, 0.002, 5.623], [0.724, 1.404, 5.646], [7.256, 2.339, 10.147], [3.571, 2.743, 22.686], [5.321, 3.86, 22.968], [0.075, 5.27, 22.486], [5.315, 5.23, 24.437], [5.236, 6.604, 20.382], [7.233, 10.365, 20.214], [6.852, 5.479, 20.336], [7.074, 1.276, 24.077], [7.072, 0.02, 22.495], [3.742, 3.301, 14.865], [1.82, 10.48, 24.449], [5.234, 2.883, 19.04], [7.069, 7.994, 22.678], [2.166, 2.647, 17.139], [1.783, 9.334, 20.843], [1.184, 1.118, 19.361], [1.618, 7.868, 19.036], [3.532, 10.299, 20.274], [0.151, 5.277, 20.396], [1.939, 2.89, 19.067], [3.56, 5.27, 22.486], [7.021, 5.717, 16.932], [8.825, 3.858, 22.971], [8.818, 5.233, 24.438], [1.868, 4.069, 20.841], [5.388, 4.006, 20.805], [8.827, 10.481, 24.447], [5.322, 10.481, 24.451], [5.319, 9.111, 22.978], [3.516, 5.642, 20.275], [3.568, 0.019, 22.494], [10.238, 6.863, 19.269], [0.074, 2.743, 22.688], [3.565, 6.522, 24.071], [1.822, 3.861, 22.974], [10.421, 10.469, 20.415], [0.073, 0.021, 22.49], [0.068, 7.995, 22.681], [5.325, 2.423, 24.497], [1.814, 7.674, 24.501], [8.761, 4.491, 20.737], [2.891, 6.501, 18.452], [7.64, 9.452, 18.528], [3.573, 1.274, 24.077], [5.064, 2.73, 17.03], [10.312, 7.156, 14.556], [4.31, 6.021, 13.711], [1.824, 2.423, 24.504], [5.32, 7.671, 24.499], [6.697, 4.332, 18.573], [1.91, 5.955, 15.674], [7.067, 6.524, 24.067], [0.206, 3.955, 18.856], [7.064, 5.269, 22.482], [8.34, 7.664, 14.395], [8.82, 9.111, 22.974], [0.074, 1.272, 24.078], [8.92, 1.23, 20.189], [5.341, 9.62, 20.736], [8.99, 8.081, 18.187], [7.076, 2.744, 22.684], [8.815, 7.673, 24.498], [7.633, 6.596, 18.755], [8.359, 7.312, 16.413], [1.818, 9.111, 22.974], [3.567, 7.994, 22.687], [0.006, 9.428, 18.71], [10.274, 3.318, 14.385], [1.818, 5.231, 24.448], [8.823, 2.424, 24.504], [8.836, 9.187, 20.888], [0.068, 6.525, 24.071], [6.598, 1.5, 19.222], [2.97, 9.431, 18.558], [0.859, 8.253, 12.863], [7.924, 4.183, 16.137], [3.858, 0.773, 15.449], [9.949, 1.714, 16.728], [5.27, 10.036, 14.073], [2.586, 1.758, 13.861], [3.71, 1.68, 19.713], [0.948, 0.906, 14.814], [7.689, 3.43, 13.996], [1.804, 6.652, 20.714], [0.227, 4.327, 12.109], [8.713, 2.743, 18.419], [1.645, 0.139, 16.978], [8.46, 6.288, 12.851], [3.154, 4.654, 16.641], [0.72, 7.975, 16.999], [8.864, 1.232, 14.411], [3.597, 4.174, 18.809]]}, "structure_after_r2SCAN": {"cell_angstrom": [10.5, 10.5, 30.0], "elements": "O Si O O O Si Si Si Si O O Si O O O O Si O O O O O O Si O Si O O O O O Si O O O O Si O O Si O O Si O Si Si O O O Si Si Si Si O Si Si O Si O O O Si Si O O O O O O O O O O Hf O O O Hf Hf Hf O O O Hf O O O O Hf Hf Hf Hf O Hf Hf O O O O O Hf Hf O O O Hf Hf Hf O O O O O O O Hf O O O O O O O Hf O O Hf Hf Hf O O Hf O O O O Hf O O O O O O Hf O O Lu O O O Lu Lu O O La O La La La O Lu O O O", "tags": "10011101111111000001100011010111011110101011100001010001110100000111000122221112212121111111212211222121222122221112111221121212211122112211221211111111111111111111", "positions_angstrom": [[6.715, 6.51, 14.722], [4.524, 10.298, 6.159], [1.972, 4.996, 6.705], [3.199, 10.475, 10.104], [1.92, 6.388, 12.482], [4.804, 2.268, 15.495], [3.104, 3.962, 7.275], [8.023, 6.268, 11.279], [5.613, 8.145, 11.166], [3.801, 2.488, 10.364], [6.86, 7.188, 10.713], [8.382, 10.475, 13.538], [1.514, 3.98, 10.429], [3.791, 4.814, 11.436], [4.598, 0.019, 7.797], [3.506, 0.895, 5.496], [0.924, 6.164, 7.17], [7.426, 4.479, 6.552], [9.435, 8.549, 8.869], [0.766, 8.39, 10.755], [4.05, 0.735, 12.535], [1.912, 10.171, 7.1], [0.801, 6.593, 8.739], [9.848, 1.529, 6.503], [6.05, 8.807, 12.53], [1.18, 7.389, 15.491], [3.828, 8.836, 5.935], [7.568, 0.69, 12.311], [4.62, 3.964, 6.608], [5.009, 5.916, 16.289], [4.802, 8.373, 15.084], [10.425, 7.564, 9.71], [3.237, 8.404, 8.453], [6.121, 1.969, 14.585], [9.455, 6.471, 10.538], [1.838, 1.678, 11.889], [3.215, 1.19, 11.169], [7.57, 10.186, 7.752], [7.455, 9.624, 14.575], [2.565, 8.672, 6.979], [9.212, 2.599, 11.767], [9.697, 3.078, 6.91], [10.242, 1.917, 15.094], [4.181, 7.385, 11.367], [3.51, 6.195, 12.25], [2.15, 1.126, 6.378], [9.974, 0.565, 7.816], [9.91, 5.659, 6.786], [6.497, 2.114, 7.139], [3.105, 3.957, 10.224], [7.138, 0.727, 6.568], [8.3, 1.482, 11.044], [8.919, 4.444, 7.258], [8.658, 4.427, 8.876], [4.135, 9.626, 9.082], [7.352, 3.899, 9.712], [5.427, 9.121, 9.888], [5.094, 6.838, 14.884], [6.092, 4.233, 8.754], [9.419, 9.294, 13.141], [2.488, 2.455, 7.274], [8.942, 10.105, 8.634], [6.124, 3.7, 7.211], [1.508, 7.546, 6.496], [8.492, 1.073, 5.724], [1.902, 8.656, 14.735], [8.853, 0.29, 10.111], [7.46, 4.727, 11.117], [3.309, 4.565, 8.74], [6.03, 0.002, 5.623], [0.724, 1.404, 5.646], [7.254, 2.338, 10.124], [3.572, 2.799, 22.581], [5.322, 3.916, 22.862], [0.075, 5.326, 22.38], [5.316, 5.287, 24.331], [5.228, 6.657, 20.294], [7.244, 10.432, 20.084], [6.859, 5.559, 20.241], [7.075, 1.333, 23.972], [7.073, 0.076, 22.39], [3.815, 3.385, 14.79], [1.821, 10.537, 24.344], [5.265, 2.945, 18.96], [7.07, 8.05, 22.572], [2.2, 2.656, 17.049], [1.785, 9.348, 20.75], [1.321, 1.106, 19.34], [1.629, 7.887, 18.961], [3.52, 10.354, 20.17], [0.161, 5.307, 20.292], [1.972, 2.907, 18.972], [3.56, 5.327, 22.38], [7.024, 5.81, 16.858], [8.826, 3.915, 22.865], [8.819, 5.289, 24.332], [1.883, 4.096, 20.745], [5.389, 4.074, 20.71], [8.828, 10.537, 24.342], [5.323, 10.538, 24.345], [5.32, 9.168, 22.872], [3.528, 5.666, 20.189], [3.569, 0.075, 22.388], [10.234, 6.915, 19.22], [0.075, 2.8, 22.583], [3.566, 6.578, 23.966], [1.823, 3.917, 22.868], [10.443, 10.512, 20.309], [0.074, 0.077, 22.384], [0.068, 8.051, 22.576], [5.326, 2.48, 24.391], [1.815, 7.73, 24.395], [8.765, 4.54, 20.627], [2.876, 6.508, 18.353], [7.647, 9.524, 18.405], [3.574, 1.33, 23.972], [5.133, 2.821, 16.95], [10.35, 7.201, 14.462], [4.328, 6.102, 13.661], [1.825, 2.479, 24.399], [5.32, 7.727, 24.394], [6.705, 4.425, 18.485], [1.934, 5.992, 15.577], [7.067, 6.58, 23.961], [0.241, 3.984, 18.761], [7.065, 5.326, 22.376], [8.374, 7.706, 14.341], [8.82, 9.168, 22.868], [0.074, 1.328, 23.972], [8.966, 1.28, 20.054], [5.344, 9.704, 20.624], [9.006, 8.139, 18.116], [7.076, 2.801, 22.578], [8.816, 7.73, 24.392], [7.629, 6.693, 18.684], [8.408, 7.363, 16.339], [1.818, 9.168, 22.869], [3.568, 8.05, 22.581], [0.035, 9.489, 18.598], [10.34, 3.35, 14.341], [1.819, 5.288, 24.342], [8.824, 2.48, 24.398], [8.838, 9.239, 20.772], [0.068, 6.582, 23.965], [6.651, 1.594, 19.13], [3.006, 9.432, 18.475], [0.928, 8.351, 12.823], [7.93, 4.28, 16.063], [3.926, 0.861, 15.385], [9.984, 1.744, 16.67], [5.327, 10.108, 14.028], [2.626, 1.836, 13.831], [3.778, 1.725, 19.615], [0.983, 0.934, 14.74], [7.73, 3.501, 13.924], [1.822, 6.681, 20.632], [0.266, 4.369, 12.058], [8.715, 2.837, 18.309], [1.701, 0.125, 16.888], [8.443, 6.274, 12.841], [3.175, 4.706, 16.577], [0.703, 7.955, 16.944], [8.913, 1.275, 14.35], [3.605, 4.203, 18.72]]}, "run_times": ["melt and quench of 2 cells with the learned potential PET-MAD, 64 runs (164 atoms): 2,017 to 5,329 s each on 4 vCPUs (AMD EPYC, Intel Xeon).", "r²SCAN relaxation, 128 runs (164 atoms): 129 to 757 s each on 16 vCPUs (AMD EPYC, Intel Xeon).", "HSE06 single point, 4 runs (164 atoms): 446 to 732 s each on 16 vCPUs (AMD EPYC, Intel Xeon)."]}